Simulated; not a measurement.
{"formula": "KCu2TeCl8", "space_group": "P-1", "property": "Bader charges", "method": {"name": "r²SCAN+U+rVV10 (U = 3 eV on Cu), with Bader's analysis of the density", "program": "our DFT code", "known_error": "In our tests on over 100 crystals, our DFT code's and VASP's mean charges of an element differed by 0.01 e in the median, and by about 0.3 e at most, in perchlorates, where our DFT code's match a calculation with all the electrons."}, "notes": ["Sites are numbered by element in the order of the structure's list, and are given only where an element's atoms differ by 0.05 e or more.", "A Bader charge is not an oxidation state: in a salt it's usually smaller, and in an alloy it also counts how the atoms share the space.", "Our own script averages the atoms' charges, and gives any maximum of the density on a bond between two like atoms of a non-metal or metalloid to those atoms.", "The values leave out spin–orbit coupling.", "The remaining notes are on the crystal's structure and ground state.", "In our tests on five chlorides and bromides, the gap in r²SCAN with a U was up to 1.5 eV too narrow.", "r²SCAN+U+rVV10 can choose the wrong magnetic order, or give one to a crystal that really has none."], "values": {"mean_charges_e": {"K": 0.88, "Cu": 0.82, "Te": 1.83, "Cl": -0.54}, "charges_of_unlike_sites_e": {"Cl1": -0.57, "Cl2": -0.56, "Cl3": -0.5, "Cl4": -0.56}, "mean_basin_volumes_Å3": {"K": 22.1, "Cu": 13.7, "Te": 17.2, "Cl": 30.2}}, "structure": {"cell": {"a": 6.122, "b": 6.523, "c": 8.479, "alpha": 71.06, "beta": 80.27, "gamma": 82.25}, "sites": [["K", "1a", 0, 0, 0], ["Cu", "2i", 0.476, 0.5246, 0.821], ["Te", "1g", 0, 0.5, 0.5], ["Cl", "2i", 0.0905, 0.5079, 0.7868], ["Cl", "2i", 0.1519, 0.8607, 0.3492], ["Cl", "2i", 0.3818, 0.2969, 0.4443], ["Cl", "2i", 0.4925, 0.771, 0.9582]], "relaxed_in": "r²SCAN+U+rVV10 (U = 3 eV on Cu)", "starting_structure": "a calculated one from the Alexandria database"}, "ground_state": {"method": "r²SCAN+U+rVV10", "program": "our DFT code", "energy_above_hull_meV_per_atom": 50, "magnetic_order": "antiferromagnetic"}, "run_times": {"this_property": ["Our DFT code, r²SCAN+U+rVV10 single point with Bader charges (24 atoms, 72 k-points, spin-polarised): 2.1 min on 16 vCPUs (Intel Xeon)."]}}